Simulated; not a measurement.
{"formula": "InGa3Se4", "space_group": "P6_3mc", "property": "dielectric response", "method": {"name": "r²SCAN perturbation theory for the field, and r²SCAN+rVV10 finite displacements for the vibrations, at 0 K", "program": "dft", "known_error": "In our tests against measurements, in r²SCAN, electronic permittivities of main-group and closed-shell compounds were typically 4% too high (65 crystals), and static ones under 20 were 4% off (85, mostly measured at room temperature)."}, "notes": ["In our tests on crystals that have gaps under 1.5 eV and no Pb or Bi, the electronic permittivity was up to 40% off.", "The indices and the reflectance, at normal incidence, hold well below the gap and above the vibrations, and the polarisability is by Clausius and Mossotti's relation. A single permittivity is a mean over directions, and the single index and the reflectance follow from the mean electronic permittivity. The principal indices are listed lowest first, and the birefringence is their spread.", "Tensors have x along a and y in the plane of a and b, and a Born tensor is that of the atom at its site's listed position, with a row for each direction of the field. An element's sites are numbered in the structure's order.", "The listed frequencies are harmonic, at Γ and transverse, with each degenerate set given once. Stability away from Γ wasn't calculated.", "The static permittivity is for a cell that keeps its shape, so it leaves out any part from a piezoelectric strain.", "The remaining notes are on the crystal's structure and ground state.", "The gap in r²SCAN+rVV10 is typically 20 to 30% too narrow, by our tests."], "caution": "Some of these results are doubtful; see the notes after them.", "values": {"static_permittivity": 9.19, "electronic_permittivity": 6.97, "ionic_permittivity": 2.22, "refractive_index": 2.64, "principal_refractive_indices": [2.459, 2.726, 2.726], "birefringence": 0.267, "reflectance_below_the_gap": 0.203, "electronic_polarisability_Å3_per_formula_unit": 32.7, "static_permittivity_tensor": [[10.6, 0, 0], [0, 10.6, 0], [0, 0, 6.46]], "electronic_permittivity_tensor": [[7.43, 0, 0], [0, 7.43, 0], [0, 0, 6.05]], "born_charges_e": [{"site": "In", "mean": 1.88, "tensor": [[2.33, 0, 0], [0, 2.33, 0], [0, 0, 0.97]]}, {"site": "Ga1", "mean": 1.79, "tensor": [[2.21, 0, 0], [0, 2.21, 0], [0, 0, 0.94]]}, {"site": "Ga2", "mean": 1.83, "tensor": [[2.29, 0, 0], [0, 2.29, 0], [0, 0, 0.9]]}, {"site": "Ga3", "mean": 1.82, "tensor": [[2.26, 0, 0], [0, 2.26, 0], [0, 0, 0.93]]}, {"site": "Se1", "mean": -1.83, "tensor": [[-2.28, 0, 0], [0, -2.28, 0], [0, 0, -0.93]]}, {"site": "Se2", "mean": -1.81, "tensor": [[-2.27, 0, 0], [0, -2.27, 0], [0, 0, -0.89]]}, {"site": "Se3", "mean": -1.83, "tensor": [[-2.24, 0, 0], [0, -2.24, 0], [0, 0, -1.0]]}, {"site": "Se4", "mean": -1.85, "tensor": [[-2.31, 0, 0], [0, -2.31, 0], [0, 0, -0.93]]}], "infrared_active_frequencies_cm-1": [18, 35, 48, 58, 121, 131, 183, 202, 204, 208, 223, 236, 276, 303], "permittivity_that_each_adds": [0.0, 0.0, 0.01, 0.0, 0.0, 0.0, 0.4, 0.05, 0.75, 0.87, 0.11, 0.03, 0.0, 0.0], "other_optical_frequencies_cm-1": [12, 13, 23, 25, 48, 58, 122, 130, 183, 202, 204, 228, 239, 276, 303], "highest_polar_longitudinal_frequency_cm-1": 303}, "structure": {"cell": {"a": 3.814, "c": 32.636}, "sites": [["In", "2a", 0, 0, 0], ["Ga", "2a", 0, 0, 0.08], ["Ga", "2b", "1/3", "2/3", 0.249], ["Ga", "2b", "1/3", "2/3", 0.3236], ["Se", "2a", 0, 0, 0.2143], ["Se", "2a", 0, 0, 0.3581], ["Se", "2b", "1/3", "2/3", 0.4577], ["Se", "2b", "1/3", "2/3", 0.6148]], "relaxed_in": "r²SCAN+rVV10", "starting_structure": "a calculated one, made by putting other elements into a structure from the Materials Project or the Crystallography Open Database and relaxing it with the learned potential PET-OMat"}, "ground_state": {"method": "r²SCAN+rVV10", "program": "dft", "energy_above_hull_meV_per_atom": 19, "magnetic_order": "none"}, "notes_on_the_results": {"notes": ["The least direct gap is only 1.15 eV in r²SCAN+rVV10, whose gaps are usually too narrow, so the electronic permittivity and the figures that grow with it may be too large. In our tests r²SCAN's ε∞ was 7% above measurement in GaAs, but 29% in Cu₂O, whose band edge has d states.", "Of the 2.22 that the ions add to the mean permittivity, 0.87 comes from the vibration at 208 cm⁻¹ (kinetic energy 53% Ga and 47% Se), 0.75 from that at 204 cm⁻¹ (52% Ga and 48% Se) and 0.40 from that at 183 cm⁻¹ (60% Se and 39% In). The polar vibrations' mean frequency, weighted by what each adds and taken over inverse squares, is 202 cm⁻¹. That leaves out those under 183 cm⁻¹, which together add only 0.01.", "The lowest optical vibration's kinetic energy is 47% Se, 28% In and 25% Ga, and the highest one's 86% Ga and 14% Se.", "The lowest frequency is too near zero to tell whether the crystal would distort, since for such a vibration a real one under 20 cm⁻¹ can't be told from an imaginary one."]}, "run_times": {"this_property": ["r²SCAN+rVV10 finite-difference Γ-point phonons with their ground state (16 atoms, 64 k-points): 5.6 min on 4 vCPUs (Intel Xeon 6975P-C).", "r²SCAN DFPT permittivity and Born charges with their ground state (16 atoms, 64 k-points, 128-point k-mesh for the density and further k-points of its own for the field's response): 9.0 min on 4 vCPUs (Intel Xeon Platinum 8175M).", "Together these used 59 vCPU-minutes."]}}